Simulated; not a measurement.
{"formula": "NiIr3", "space_group": "I4/mmm", "property": "magnetic ground state among collinear orders", "method": {"name": "r²SCAN", "program": "dft", "known_error": "On metals of V to Ni other than oxides and halides in our tests, it told rightly whether a magnet has a net moment or is an antiferromagnet in 82 of 96, made strong magnets' net moments 14% too large on average, and gave moments to 13 of 22 that have no magnetic order. Its competing phases and elements may have used any of our builds. Put on one zero, their energies agreed within 0.13 meV per atom in nine of ten, but about one magnetic run in fifty ended in another state."}, "notes": ["The moments are spins alone, and a site's is that within a sphere whose radius is about 0.4 of its atom's shortest bond.", "A label such as Ir1 counts that element's sites, in the structure's order.", "The values with spin–orbit coupling rest on a further run, with no atom moved and the spins started along c. All the others leave it out.", "Moments that are too large can reverse the polarisation's sign, as they do in iron.", "In our tests r²SCAN made most magnetic metals' net moments too large, a few by over half. A weak moment can be several times too large, and even a large one may not be real."], "caution": "Some of these results are doubtful; see the notes after them.", "structure": {"cell": {"a": 3.771, "c": 15.174}, "sites": [["Ni", "4e", 0, 0, 0.1224], ["Ir", "4c", 0, 0.5, 0], ["Ir", "4d", 0, 0.5, 0.25], ["Ir", "4e", 0, 0, 0.3735]], "relaxed_in": "r²SCAN", "starting_structure": "a calculated one from the Alexandria database"}, "values": {"magnetic_order": "ferromagnetic", "kind_of_order_is_decided_in_this_method": true, "net_moment_μB_per_formula_unit": 1.82, "magnetisation_T": 0.39, "site_moments_μB": {"Ni": 0.85, "Ir1": 0.44, "Ir2": 0.23, "Ir3": 0.36}, "spin_polarisation_at_fermi_level_percent": -3, "with_spin_orbit": {"sizes_of_spin_moments_μB": {"Ni": 0.78, "Ir": {"from": 0.19, "to": 0.38}}, "net_spin_moment_μB_per_formula_unit": 1.6}, "without_it_on_the_same_k_points": {"sizes_of_spin_moments_μB": {"Ni": 0.83, "Ir": {"from": 0.2, "to": 0.41}}, "net_spin_moment_μB_per_formula_unit": 1.72}, "list_of_orders": [{"order": "parallel spins", "energy_meV_per_magnetic_atom": 0}, {"order": "spins opposed in none of the Ni–Ni pairs at 3.71 Å, none at 3.77 Å and all of the Ir3–Ni pairs at 3.81 Å", "energy_meV_per_magnetic_atom": 13.0}, {"order": "spins opposed in all of the Ni–Ni pairs at 3.71 Å and all at 3.77 Å (no moment on Ir)", "energy_meV_per_magnetic_atom": 35}]}, "ground_state": {"method": "r²SCAN", "program": "dft", "energy_above_hull_meV_per_atom": 58}, "notes_on_the_results": {"notes": ["By their coarse meshes of k-points, the list's energies can be several meV off.", "The polarisation is averaged over about 0.1 eV, and is negative since it favours the minority spin.", "Another structure of this formula, one from the Materials Project in space group I4/mmm too but with its atoms arranged differently, lies 39 meV per atom below the crystal.", "This is the lowest state found from 21 collinear starts. The list's distances and energies, per magnetic atom, are from rougher runs with fewer k-points, on the structure relaxed from parallel spins. With the two compared states relaxed and with the full k-points, the best other state lies 11.8 meV per magnetic atom higher. The list leaves out further states, from +44 up. The atoms that count as magnetic here are all of the Ni and 1/3 of the Ir."]}}